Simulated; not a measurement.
{"material": "amorphous Zr₅₃Ta₄₀Lu₇ oxide", "nominal_atomic_percent": {"Lu": 2.21, "O": 68.4, "Ta": 12.64, "Zr": 16.75}, "how_its_cells_were_made": "The learned potential PET-MAD-S 1.6 cooled 6 melts of about 99 atoms (starting temperature 4200 to 4500 K) at 92 to 98 K/ps, with its pressure corrected to DFT's, to 45% of their starting temperature, and then to 300 K in a few ps. VASP, in r²SCAN+rVV10 without spin, then relaxed each glass's atoms and volume at 0 K. Springs kept the hot anions from pairing. So fast a quench leaves more disorder than a real glass has, and the composition may really crystallise or unmix.", "cell": "Number 5 of 6. One cell's values scatter about the glass's.", "atoms_in_the_cell": {"Lu": 3, "O": 69, "Ta": 13, "Zr": 16}, "structure": {"method": "A learned potential's quench, last relaxed in r²SCAN+rVV10 by our DFT code.", "cubic_cell_side_angstrom": 10.944, "positions_angstrom": {"Lu": [[4.23, 4.47, 2.38], [9.2, 2.75, 7.06], [1.42, 5.76, 7.54]], "O": [[8.91, 4.29, 2.37], [2.25, 1.25, 8.77], [8.48, 1.25, 9.1], [5.92, 8.15, 10.07], [7.31, 6.15, 2.85], [10.52, 3.85, 0.26], [2.08, 2.26, 5.82], [6.56, 0.01, 0.23], [9.11, 9.04, 7.07], [3.28, 0.39, 4.42], [10.03, 6.4, 8.41], [2.53, 6.4, 5.72], [3.36, 3.6, 10.49], [10.82, 10.51, 0.86], [2.05, 10.22, 6.64], [9.15, 1.61, 1.0], [3.4, 7.42, 0.69], [5.34, 1.97, 9.14], [6.14, 2.12, 5.2], [2.07, 4.58, 1.71], [5.98, 10.52, 5.55], [5.59, 4.94, 9.06], [7.86, 9.61, 4.31], [3.47, 2.66, 3.28], [6.26, 3.44, 2.33], [10.67, 10.35, 8.69], [8.28, 6.01, 0.17], [10.9, 2.13, 9.26], [0.18, 2.72, 3.02], [5.98, 7.75, 4.55], [1.21, 0.28, 3.01], [8.46, 8.72, 1.56], [7.13, 3.0, 7.39], [0.06, 7.37, 0.07], [4.58, 1.77, 1.07], [10.81, 7.12, 6.21], [8.46, 9.32, 10.0], [4.25, 0.86, 6.8], [6.76, 10.16, 8.03], [7.36, 7.28, 7.68], [8.45, 4.92, 6.3], [3.89, 6.39, 3.23], [5.49, 5.48, 0.92], [0.07, 5.39, 4.22], [4.68, 3.39, 6.9], [8.22, 0.7, 6.6], [10.93, 1.22, 6.54], [1.38, 8.14, 2.54], [5.44, 5.9, 6.56], [3.41, 6.62, 8.81], [6.1, 8.51, 2.0], [9.0, 4.09, 9.11], [8.84, 2.8, 4.87], [1.23, 5.35, 9.95], [2.04, 9.52, 10.3], [9.6, 0.48, 3.59], [9.85, 7.68, 3.24], [8.29, 7.34, 5.19], [3.78, 10.18, 1.87], [2.54, 3.85, 8.05], [1.49, 1.75, 0.75], [0.42, 9.33, 5.03], [4.84, 4.59, 4.58], [0.14, 3.93, 7.18], [3.5, 8.52, 4.48], [6.85, 0.89, 2.74], [1.31, 7.83, 8.25], [7.4, 3.18, 0.11], [4.89, 8.34, 6.87]], "Ta": [[6.39, 1.79, 1.2], [1.6, 3.78, 0.2], [7.17, 4.95, 1.33], [8.95, 6.63, 6.83], [10.55, 1.05, 2.15], [7.75, 7.93, 3.29], [6.93, 9.15, 0.31], [4.41, 3.54, 8.85], [1.29, 2.42, 7.58], [8.64, 10.35, 8.45], [9.21, 2.63, 10.24], [4.33, 6.64, 5.09], [9.94, 3.93, 3.78]], "Zr": [[1.16, 0.35, 5.07], [6.93, 8.8, 6.13], [0.34, 9.05, 7.13], [6.15, 1.18, 7.37], [3.96, 9.95, 5.92], [2.12, 7.49, 10.18], [0.73, 7.35, 4.28], [7.68, 0.72, 4.57], [4.02, 2.32, 5.2], [3.04, 0.96, 2.26], [3.97, 8.29, 2.34], [5.34, 6.9, 8.52], [1.11, 0.23, 10.04], [10.63, 8.59, 1.55], [6.42, 4.18, 5.96], [10.0, 5.67, 10.21]]}}, "density": {"method": "The volume that VASP's r²SCAN+rVV10 gave after the learned potential's quench.", "known_error": "It was 4% from the measured density (root mean square) in 45 oxide glasses and dense films.", "g_per_cm3": 6.89}, "thermal_conductivity": {"method": "Calculated by the harmonic theory of Allen and Feldman, in r²SCAN+rVV10 without spin, by our plane-wave PAW DFT code. That relaxed the cell's atoms again at its volume, to 0.003 eV/Å, and found its force constants by perturbation theory, at 500 eV and Γ. They were interpolated to 4×4×4 wavevectors, with the long-ranged forces of the Born charges. A mode's diffusivity sums its couplings to the others by the heat flux, and we gave that sum's delta function a Gaussian's standard deviation of 1.1 meV, which is four spacings of the lower half of the modes. The modes have Bose–Einstein statistics, and the structure is frozen at every temperature. Anharmonicity, the long free paths of sound waves, any electrons' heat and a film's interfaces are left out.", "known_error": "It usually reads low, and it failed its check on films. For about 55 bulk oxide glasses at room temperature, it gave a median 0.8 of the measured value, and 0.65 to 1.1 for eight in ten. About a quarter of those were measured as diffusivities, which we multiplied by our own heat capacities. For 19 oxide and nitride films the median was 0.8 too, but that range was 0.5 to 1.6, and it predicted the changes between one laboratory's films no better than assuming none. In–Zn and In–Ga–Zn oxides read 0.45 to 0.75, and no oxide of Hf or Zr could be checked. Other temperatures are nearly unchecked, and the cold values can be much lower still, as Si₃N₄'s was at 100 K.", "cautions": ["Some of these results are doubtful; see the notes after them."], "at_300_k_w_per_m_k": 0.802, "along_x_y_and_z_at_300_k_w_per_m_k": [0.815, 0.847, 0.746], "by_temperature_w_per_m_k": {"100 K": 0.403, "150 K": 0.554, "200 K": 0.664, "250 K": 0.744, "300 K": 0.802, "400 K": 0.876, "500 K": 0.918, "600 K": 0.944}, "notes_on_the_results": {"cautions": ["In this cell, some interpolated modes away from Γ are imaginary, and are left out."]}}, "dielectric_response": {"method": "Perturbation theory in r²SCAN+rVV10 by our DFT code, on a shifted 2×2×2 mesh, with the ions' part from the harmonic modes at Γ. One soft mode can dominate that part in a cell.", "known_error": "These weren't themselves checked against measurements. In 356 oxide cells both constants were a median 2% above those of a method in VASP, whose static constant erred by about 25% against measured oxides. That one was 1.6 to 1.8 times too high for five of nine films with much La or Zr, and only 0.4 to 0.6 of the four highest measured constants, those of Nb₂O₅, SrTa₂O₆, LaLuO₃ and a bismuth borate.", "electronic_dielectric_constant": 4.47, "static_dielectric_constant": 23.6, "mean_born_charges_e": {"Lu": 4.01, "O": -2.5, "Ta": 5.92, "Zr": 5.21}}, "run_times": ["r²SCAN+rVV10 relaxation, perturbation theory with a field and Allen–Feldman sums in our DFT code (101 atoms): 555 s on 16 vCPUs (AMD EPYC)."]}